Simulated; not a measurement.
{"formula": "C26H31NO3", "space_group": "P1", "property": "refractive index and optical absorption", "method": {"name": "r²SCAN+rVV10 by independent particles, moved to HSE06's gap, without excitons, local fields, phonons or spin–orbit coupling", "program": "dft", "known_error": "In our tests on three crystals of molecules or rare-gas atoms the refractive index was 6 to 9% too high, partly because their relaxed cells are denser than the measured ones."}, "notes": ["Local fields, which are strong in a molecule or a molecular ion, would lower the index most along its bonds, and can halve the birefringence, though they hardly changed a carbonate's.", "The onsets rest on HSE06's gap, which is too narrow in such crystals, and leave out excitons, which lower a real edge and so take back much of that error, or reverse it. In our two tests, that gap lay 0.3 and 0.4 eV above the measured edge of absorption.", "Coordinates of k are in the reciprocal axes of the conventional cell.", "The remaining notes are on the crystal's structure and ground state.", "In a crystal of molecules, the gap in r²SCAN+rVV10 was typically 35 to 45% narrower than by G₀W₀ in our tests."], "structure": {"cell": {"a": 5.667, "b": 8.793, "c": 11.271, "alpha": 109.18, "beta": 93.99, "gamma": 100.91}, "sites": [["C", "1a", 0, 0, 0], ["C", "1a", -0.0008, 0.0476, 0.4042], ["C", "1a", -0.0009, 0.5068, 0.5205], ["C", "1a", 0.0467, 0.882, 0.8759], ["C", "1a", 0.0487, 0.6366, 0.4573], ["C", "1a", 0.0513, 0.5856, 0.6644], ["C", "1a", 0.0979, 0.1161, 0.532], ["C", "1a", 0.1804, 0.3764, 0.0123], ["C", "1a", 0.2338, 0.1312, 0.0689], ["C", "1a", 0.2499, 0.4937, 0.9563], ["C", "1a", 0.3034, 0.2499, 0.0004], ["C", "1a", 0.4428, 0.4851, 0.8862], ["C", "1a", 0.4904, 0.2385, 0.9258], ["C", "1a", 0.5605, 0.356, 0.8693], ["C", "1a", 0.6045, 0.37, 0.3628], ["C", "1a", 0.613, 0.9558, 0.4628], ["C", "1a", 0.6228, 0.5496, 0.5969], ["C", "1a", 0.6389, 0.8852, 0.2323], ["C", "1a", 0.6671, 0.5032, 0.3034], ["C", "1a", 0.712, 0.0211, 0.5903], ["C", "1a", 0.7281, 0.4227, 0.4993], ["C", "1a", 0.755, 0.9669, 0.3684], ["C", "1a", 0.8137, 0.7813, 0.7895], ["C", "1a", 0.9141, 0.9076, 0.0862], ["C", "1a", 0.9415, 0.5652, 0.3176], ["C", "1a", 0.9557, 0.1026, 0.6254], ["H", "1a", 0.0226, 0.4613, 0.2697], ["H", "1a", 0.0346, 0.1565, 0.7248], ["H", "1a", 0.0312, 0.385, 0.0677], ["H", "1a", 0.0749, 0.494, 0.7082], ["H", "1a", 0.1133, 0.058, 0.3325], ["H", "1a", 0.1061, 0.4144, 0.4847], ["H", "1a", 0.1611, 0.8035, 0.8952], ["H", "1a", 0.1513, 0.9525, 0.8253], ["H", "1a", 0.1559, 0.5934, 0.9704], ["H", "1a", 0.2116, 0.6871, 0.6975], ["H", "1a", 0.2028, 0.2005, 0.1645], ["H", "1a", 0.2449, 0.6843, 0.4693], ["H", "1a", 0.2878, 0.1795, 0.5588], ["H", "1a", 0.3807, 0.0695, 0.0786], ["H", "1a", 0.4076, 0.3335, 0.3598], ["H", "1a", 0.4217, 0.8963, 0.4357], ["H", "1a", 0.4463, 0.8865, 0.2229], ["H", "1a", 0.4996, 0.5797, 0.8457], ["H", "1a", 0.4745, 0.4911, 0.6354], ["H", "1a", 0.5811, 0.137, 0.9122], ["H", "1a", 0.5548, 0.6345, 0.5581], ["H", "1a", 0.5865, 0.608, 0.3495], ["H", "1a", 0.588, 0.4543, 0.2034], ["H", "1a", 0.5991, 0.0088, 0.662], ["H", "1a", 0.6562, 0.7569, 0.1952], ["H", "1a", 0.6615, 0.2594, 0.3056], ["H", "1a", 0.7094, 0.3476, 0.8136], ["H", "1a", 0.7134, 0.313, 0.5267], ["H", "1a", 0.8599, 0.0624, 0.9822], ["H", "1a", 0.9867, 0.6561, 0.2711], ["H", "1a", 0.9713, 0.7422, 0.5057], ["O", "1a", 0.6193, 0.8255, 0.8028], ["O", "1a", 0.7409, 0.9683, 0.15], ["O", "1a", 0.9965, 0.7966, 0.101], ["N", "1a", 0.8289, 0.643, 0.6962]], "relaxed_in": "r²SCAN+rVV10", "starting_structure": "a measured one from the Crystallography Open Database"}, "values": {"refractive_index_at_long_wavelengths": 1.69, "electronic_permittivity": 2.84, "refractive_index_at_589_nm": 1.71, "refractive_index_at_589_nm_by_polarisation": {"at 56° from c": 1.67, "at 17° from b": 1.69, "at 39° from a": 1.77}, "birefringence_at_long_wavelengths": 0.096, "birefringence_at_589_nm": 0.105, "abbe_number": 36, "onset_of_direct_absorption_at_1_per_μm_eV": 5.4, "onset_above_band_gap_eV": 0.15, "onset_of_direct_absorption_at_10_per_μm_eV": 5.72, "direct_absorption_at_589_nm_per_μm": 0, "efficiency_of_an_ideal_solar_cell_0.5_μm_thick_by_direct_absorption_percent": 0.0}, "ground_state": {"method": "r²SCAN+rVV10", "program": "dft", "energy_above_hull_meV_per_atom": 128, "magnetic_order": "none"}, "notes_on_the_results": {"notes": ["Every transition is moved up by 1.01 eV, which makes the least direct gap 5.32 eV, as in HSE06. The band gap in HSE06 is 5.25 eV, and without phonons nothing is absorbed between the two.", "The transition across r²SCAN+rVV10's least direct gap, at the zone-boundary point k = (0.5, 0, −0.5), is weak: its Kane energy 2|p|²/m is 0.02 eV, as a mean over polarisations. The first transition at that point whose mean Kane energy is 1 eV or more lies 0.61 eV higher.", "Some polarisation reaches 1 per μm at 5.35 eV, and at 5.61 eV all of them do, a spread of 0.26 eV. The first polarisation lies at 37° from b and the last at 58° from c, 69° apart.", "Up to 12 eV, the mean ε₂, smoothed by 0.1 eV, has peaks of 5.6 at 6.3 eV and 0.91 at 8.1 eV.", "The remaining notes are on the crystal's structure and ground state.", "Its volume ends 7% smaller than in the measured structure from which it began. The calculation leaves out thermal and zero-point expansion."]}, "run_times": {"this_property": ["HSE06 single point with band energies (61 atoms, 12 k-points, bands at 4 k-points): 45 s on 16 vCPUs (AMD EPYC).", "r²SCAN+rVV10 single point with independent-particle optics (61 atoms, 36 k-points, 18-point k-mesh for the optics, 213 bands, k·p interpolation between the k-points): 55 s on 16 vCPUs (AMD EPYC).", "r²SCAN+rVV10 single point with independent-particle optics (61 atoms, 36 k-points, 1 k-point for the optics, 88 empty bands): 41 s on 16 vCPUs (AMD EPYC).", "Together these used 38 vCPU-minutes."]}}